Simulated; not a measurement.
{"series": "A molecule breaks one of a surface atom's bonds (the etchant: H₂O₂; the proton's relay: none; the surface: Si(100)-(2×1), with one H on each dimer atom; the site: 1; the atom's end groups: H; the atom's bonds to the solid: 3; the kind of bond: one to the solid)", "what_changes": "the bond", "about": "These values are gathered from the members' own records, and the series may have further members that aren't given here. A pair of members is compared in the methods that have both. The methods disagree on it if two put it in opposite orders, each by more than any stated margin, and it's otherwise too close to tell if one is within that margin. Signs are counted likewise. A percentage is null where the mean size is within the margin. Agreement between methods doesn't show that they're right.", "quantities": [{"quantity": "the adsorption energy, in eV", "methods_and_checks": ["Plane-wave PAW DFT on slabs in the DFT code, with no zero-point terms. A learned potential proposed the structures, r²SCAN+rVV10 converged them, and any other method is a single point on those. Where 17 saddles from the same search were set against experiments, mostly for small molecules on silicon and metals, r²SCAN+rVV10's energy from the gas was off by 0.38 eV on average (70% of their mean size), and too low in 16. Against seven measured activation energies of eliminations from silanes, halodisilanes and germanes in the gas, r²SCAN+rVV10 with zero-point terms was off by 0.18 eV on average (8%), and missed our mark on the changes between like reactions (0.28 eV off, or about 100% of their mean size). On those molecules ωB97M-V (7%) and CCSD(T) (5%) met our marks. The highest step of one atom's removal didn't predict the measured activation energies of eight whole etches of Si and SiO₂, and missed our mark. Three of those, all by halogens or their atoms, had a stage for which no path to a stable product was found, and the other five were off by 0.8 eV on average (about 80%). RPBE has no dispersion term, so can put a state that dispersion binds, as it does a large adsorbed molecule, far too high. The methods' agreement is therefore also counted without it."], "members": [{"member": "to *Si (a back bond)", "note": "Its own record lists a doubt. A search for the etchant's first reaction there has a record of its own.", "r²SCAN+rVV10": -0.3, "HSE06-D3(BJ)": -0.27, "rev-vdW-DF2": -0.27, "RPBE": 0.14, "ωB97M-V": -0.3}, {"member": "to *SiH (a dimer bond)", "note": "Its own record lists a doubt.", "r²SCAN+rVV10": -0.3, "HSE06-D3(BJ)": -0.27, "rev-vdW-DF2": -0.27, "RPBE": 0.14}], "agreement": {"margin": 0.03, "all methods but RPBE": {"on_each_member's_sign": {"agree": 2, "disagree": 0}, "on_each_pair's_order": {"agree": 0, "disagree": 0, "too_close_to_tell": 1}}, "all methods": {"on_each_member's_sign": {"agree": 0, "disagree": 2}, "on_each_pair's_order": {"agree": 0, "disagree": 0, "too_close_to_tell": 1}}, "HSE06-D3(BJ) against r²SCAN+rVV10": {"on_each_member's_sign": {"agree": 2, "disagree": 0}, "on_each_pair's_order": {"agree": 0, "disagree": 0, "too_close_to_tell": 1}, "mean_difference": 0.03, "mean_absolute_difference_as_percent_of_the_mean_size": 10.0, "mean_absolute_difference_in_changes_between_members_as_percent_of_their_mean_size": null}, "rev-vdW-DF2 against r²SCAN+rVV10": {"on_each_member's_sign": {"agree": 2, "disagree": 0}, "on_each_pair's_order": {"agree": 0, "disagree": 0, "too_close_to_tell": 1}, "mean_difference": 0.03, "mean_absolute_difference_as_percent_of_the_mean_size": 10.0, "mean_absolute_difference_in_changes_between_members_as_percent_of_their_mean_size": null}, "RPBE against r²SCAN+rVV10": {"on_each_member's_sign": {"agree": 0, "disagree": 2}, "on_each_pair's_order": {"agree": 0, "disagree": 0, "too_close_to_tell": 1}, "mean_difference": 0.44, "mean_absolute_difference_as_percent_of_the_mean_size": 146.7, "mean_absolute_difference_in_changes_between_members_as_percent_of_their_mean_size": null}}}, {"quantity": "the reaction energy, in eV", "methods_and_checks": ["Plane-wave PAW DFT on slabs in the DFT code, with no zero-point terms. A learned potential proposed the structures, r²SCAN+rVV10 converged them, and any other method is a single point on those. Where 17 saddles from the same search were set against experiments, mostly for small molecules on silicon and metals, r²SCAN+rVV10's energy from the gas was off by 0.38 eV on average (70% of their mean size), and too low in 16. Against seven measured activation energies of eliminations from silanes, halodisilanes and germanes in the gas, r²SCAN+rVV10 with zero-point terms was off by 0.18 eV on average (8%), and missed our mark on the changes between like reactions (0.28 eV off, or about 100% of their mean size). On those molecules ωB97M-V (7%) and CCSD(T) (5%) met our marks. The highest step of one atom's removal didn't predict the measured activation energies of eight whole etches of Si and SiO₂, and missed our mark. Three of those, all by halogens or their atoms, had a stage for which no path to a stable product was found, and the other five were off by 0.8 eV on average (about 80%). RPBE has no dispersion term, so can put a state that dispersion binds, as it does a large adsorbed molecule, far too high. The methods' agreement is therefore also counted without it."], "members": [{"member": "to *Si (a back bond)", "note": "Its own record lists a doubt. A search for the etchant's first reaction there has a record of its own.", "r²SCAN+rVV10": -4.17, "HSE06-D3(BJ)": -4.0, "rev-vdW-DF2": -3.87, "RPBE": -3.15, "ωB97M-V": -4.27}, {"member": "to *SiH (a dimer bond)", "note": "Its own record lists a doubt. It's to the lowest product found. The path's own is -5.04 eV in r²SCAN+rVV10.", "r²SCAN+rVV10": -5.28, "HSE06-D3(BJ)": -5.14, "rev-vdW-DF2": -4.98, "RPBE": -4.32}], "agreement": {"margin": 0.03, "all methods but RPBE": {"on_each_member's_sign": {"agree": 2, "disagree": 0}, "on_each_pair's_order": {"agree": 1, "disagree": 0}}, "all methods": {"on_each_member's_sign": {"agree": 2, "disagree": 0}, "on_each_pair's_order": {"agree": 1, "disagree": 0}}, "HSE06-D3(BJ) against r²SCAN+rVV10": {"on_each_member's_sign": {"agree": 2, "disagree": 0}, "on_each_pair's_order": {"agree": 1, "disagree": 0}, "mean_difference": 0.155, "mean_absolute_difference_as_percent_of_the_mean_size": 3.3, "mean_absolute_difference_in_changes_between_members_as_percent_of_their_mean_size": 2.7}, "rev-vdW-DF2 against r²SCAN+rVV10": {"on_each_member's_sign": {"agree": 2, "disagree": 0}, "on_each_pair's_order": {"agree": 1, "disagree": 0}, "mean_difference": 0.3, "mean_absolute_difference_as_percent_of_the_mean_size": 6.3, "mean_absolute_difference_in_changes_between_members_as_percent_of_their_mean_size": 0.0}, "RPBE against r²SCAN+rVV10": {"on_each_member's_sign": {"agree": 2, "disagree": 0}, "on_each_pair's_order": {"agree": 1, "disagree": 0}, "mean_difference": 0.99, "mean_absolute_difference_as_percent_of_the_mean_size": 21.0, "mean_absolute_difference_in_changes_between_members_as_percent_of_their_mean_size": 5.4}}}]}